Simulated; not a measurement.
{"formula": "BaZnOS", "space_group": "Cmcm", "property": "relaxed structure and ground state", "method": {"name": "AM05", "program": "VASP 6.6.1", "in_general": "The crystal is relaxed with density functional theory in VASP, a plane-wave PAW code, using AM05, a GGA functional, with spin. DFT starts from a learned potential's guess (PET-MAD or PET-OMat) where that lies near the starting structure, and from the starting structure too where the guess goes far. A few collinear magnetic orders are tried wherever a moment survives, and the relaxation keeps the starting symmetry unless such an order lowers it. All this is at 0 K, for perfectly ordered crystals, without zero-point energy, spin–orbit coupling, a Hubbard U or long-range dispersion forces. VASP gives the energies, forces and stresses, and our own optimiser moves the atoms and the cell, with the stress corrected for the finite cutoff."}, "values": {"volume_Å3_per_atom": 19.1, "density_g_per_cm3": 5.45, "band_gap_eV": 2.24, "least_direct_gap_eV": 2.43, "magnetic_order": "none"}, "structure": {"cell": {"a": 3.92, "b": 12.834, "c": 6.075}, "sites": [["Ba", "4c", 0, 0.3935, 0.25], ["Zn", "4c", 0, 0.0987, 0.25], ["O", "4a", 0, 0, 0], ["S", "4c", 0, 0.6937, 0.25]], "relaxed_in": "AM05", "starting_structure": "a measured one from the Crystallography Open Database", "before_relaxation": {"space_group": "Cmcm", "cell": {"a": 3.962, "b": 12.854, "c": 6.117}, "sites": [["Ba", "4c", 0, 0.3921, 0.25], ["Zn", "4c", 0, 0.0978, 0.25], ["O", "4a", 0, 0, 0], ["S", "4c", 0, 0.6939, 0.25]]}}, "measured": ["Measured at 240 K: a = 3.962 Å, b = 12.854 Å and c = 6.117 Å (Broadley et al., Inorganic Chemistry, 2005; COD 4310117). The relaxed volume is 1.9% smaller. In the measured cell, the relaxed fractional coordinates put every atom within 0.02 Å of its measured place."], "notes_on_the_results": {"notes": ["Relaxed BaZnOS: space group Cmcm, 8 atoms in the primitive cell, 19.10 Å³ per atom, 5.45 g/cm³", "Neighbours: Ba has 4 O at 2.83 Å and 4 S (2 at 3.23 and 2 at 3.24 Å) [1 more S at 3.85 Å]. Zn has 2 O at 1.98 Å (100° apart) and 2 S at 2.31 Å [ZnO₂S₂ tetrahedron, angles 100 to 116°]. O has 2 Zn at 1.98 Å (180° apart) and 4 Ba at 2.83 Å. S has 2 Zn at 2.31 Å (116° apart) and 4 Ba (2 at 3.23 and 2 at 3.24 Å). The shortest Ba–Zn distance is 3.28 Å, Ba–Ba 3.92 Å and Zn–Zn 3.92 Å.", "Elemental O couldn't be calculated in AM05, so there is no formation energy.", "Elemental S couldn't be calculated in AM05, so there is no formation energy.", "Magnetism: no moments survive from a start with parallel spins.", "Band gap (AM05): 2.24 eV, indirect, from Γ to the zone-boundary point k = (0, 1, 0). The least direct gap is 2.43 eV, at Γ. Here k is in the reciprocal axes of the conventional cell."]}, "run_times": {"this_calculation": ["VASP, AM05 single point, 2 runs (8 atoms): 26 s (45 k-points, spin-polarised, light settings) and 33 s (144 k-points) on 16 vCPUs.", "The learned potential PET-OMat, finite-difference Hessian to precondition DFT's relaxation (8 atoms): 9 s on 4 vCPUs (AMD EPYC).", "VASP, AM05 relaxation (8 atoms, 45 k-points, 3 steps): 37 s on 16 vCPUs (Intel Xeon).", "VASP, AM05 single point with band energies (8 atoms, 60 k-points, bands at 91 k-points): 71 s on 16 vCPUs (AMD EPYC).", "Together these used 45 vCPU-minutes."]}}